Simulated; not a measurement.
{"formula": "GaP2O6F", "space_group": "C2/c", "property": "surface energy and band edges", "of": {"face": "(0 2 1)", "termination": "O, with PO2F at 0.54 Å beneath it as cut"}, "method": {"name": "r²SCAN on a slab, with HSE06 for the band edges that are marked so", "program": "dft", "known_error": "In our tests on ten faces, ionisation energies were on average 0.4 eV off in HSE06 and 0.8 in r²SCAN, and up to 1.1 and 1.7 too low (MgO), and seven faces' affinities 0.3 and 0.4 eV off on average, and up to 0.9 and 1.2; the surface energy is untested."}, "notes": ["The cut parts groups that share a corner in the crystal, and leaves the bridging O on only one of them. Such a face may bond again in a way that wasn't found, and lie much lower.", "The band edges are the crystal's own, and leave out the face's states in the gap.", "The cut breaks 2.6 Ga–F (2.10 Å), 2.6 Ga–O (1.91 Å) and 2.6 P–O (1.60 Å) bonds per nm², for the two new faces together.", "The slab is bare and stoichiometric. A learned potential (PET-OMat) chose its cut and starting positions, from which r²SCAN relaxed it, with its middle held. A reconstruction may have been missed.", "The remaining notes are on the crystal's structure and ground state.", "The gap in r²SCAN is typically 20 to 30% too narrow, by our tests."], "caution": "Some of these results are doubtful; see the notes after them.", "values": {"surface_energy_J_per_m2": null, "ionisation_energy_eV": 9.8, "electron_affinity_eV": 4.16, "ionisation_energy_hse06_eV": 10.71, "electron_affinity_hse06_eV": 3.81, "gap_at_face_eV": 3.57, "filled_surface_states_above_valence_top_eV": 2.07, "tensile_surface_stress_averaged_over_directions_N_per_m": 1.0, "outer_atoms_move_out_from_slab_middle_A": {"O": 0.28}}, "structure": {"cell": {"a": 10.956, "b": 11.875, "c": 4.208, "beta": 111.11}, "sites": [["Ga", "4e", 0, 0.2237, 0.25], ["P", "8f", 0.2322, 0.4203, 0.5541], ["O", "8f", 0.1279, 0.1073, 0.369], ["O", "8f", 0.1324, 0.3369, 0.3649], ["O", "8f", 0.2045, 0.4575, 0.8809], ["F", "4e", 0, 0.774, 0.25]], "relaxed_in": "r²SCAN", "starting_structure": "a calculated one from the Alexandria database", "slab": {"atoms": 120, "thickness_A": 19.6, "surface_cell": {"a": 8.15, "b": 9.98, "gamma": 73.6}}}, "ground_state": {"method": "r²SCAN", "program": "dft", "energy_above_hull_meV_per_atom": 73, "magnetic_order": "none"}, "notes_on_the_results": {"notes": ["Relaxed in a learned potential, the crystal would itself distort in this face's cell. That may have lowered the surface energy by up to 0.04 J/m², so it isn't given as a value. The slab's free planes may have distorted too, so its other values are less sure.", "Relaxing forms new P–F bonds of 1.52 Å.", "It moves F atoms by up to 4.1 Å, so the values are of a face that has rearranged, and may no longer end as it was cut.", "The surface energy isn't converged with thickness: a thinner slab gives 0.32 J/m².", "The face's states suggest that broken P–O bonds are left dangling, and a face that rebonds can have a far lower energy and other band edges.", "The surface stress isn't converged with thickness: a thinner slab gives 1.4 N/m.", "Another cut of this face, which the learned potential puts about as low or lower, wasn't calculated to the end or failed a check."]}, "run_times": {"this_property": ["The learned potential PET-OMat, first guess at the structure, which DFT may not use (20 atoms): 11 s on 4 vCPUs (AMD EPYC).", "The learned potential PET-OMat, screening and relaxations of candidate slabs, 3 runs (at most 128 atoms): from 1.8 min (1 face) to 18 min (15 faces) on 16 vCPUs (AMD EPYC), summing to 23 min.", "r²SCAN relaxation in a fixed cell, 8 runs (cell with vacuum): from 27 s (40 atoms, 8 k-points, 6 steps) to 3.0 min (160 atoms, 4 k-points, 12 steps) on 16 vCPUs, summing to 13 min.", "r²SCAN single point, 10 runs (cell with vacuum): from 8 s (40 atoms, 15 k-points) to 89 s (160 atoms, 4 k-points) on 16 vCPUs, summing to 7.4 min.", "r²SCAN single point, 4 runs: from 20 s (20 atoms, 48 k-points) to 37 s (40 atoms, 6 k-points, cell with vacuum) on 4 vCPUs (Intel Xeon), summing to 1.9 min.", "r²SCAN single point with band energies, 4 runs (cell with vacuum): from 45 s (60 atoms, 15 k-points, bands at 35 k-points) to 5.7 min (120 atoms, 9 k-points, bands at 17 k-points) on 16 vCPUs (Intel Xeon), summing to 13 min.", "r²SCAN single point with band energies, 2 runs (20 atoms, bands at 1 k-point): 19 s (24 k-points) and 19 s (30 k-points) on 4 vCPUs (Intel Xeon).", "HSE06 single point (20 atoms, 24 k-points): 15 s on 16 vCPUs (AMD EPYC).", "HSE06 single point, 3 runs (cell with vacuum): from 58 s (40 atoms, 6 k-points) to 4.2 min (100 atoms, 4 k-points) on 16 vCPUs (Intel Xeon), summing to 8.4 min.", "Together these used 18 vCPU-hours.", "These runs were for 4 cuts of its faces together."]}}